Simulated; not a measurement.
{"formula": "Y8Ge3Se4S", "space_group": "R-3m", "property": "Bader charges", "method": {"name": "r²SCAN, with Bader's analysis of the density", "program": "our DFT code", "known_error": "In our tests on over 100 crystals, our DFT code's and VASP's mean charges of an element differed by 0.01 e in the median, and by about 0.3 e at most, in perchlorates, where our DFT code's match a calculation with all the electrons."}, "notes": ["A Bader charge is not an oxidation state: in a salt it's usually smaller, and in an alloy it also counts how the atoms share the space.", "Our own script averages the atoms' charges, and gives any maximum of the density on a bond between two like atoms of a non-metal or metalloid to those atoms.", "Electrons between the atoms, as in an electride, count as an atom's unless the density has a maximum there."], "structure": {"cell": {"a": 8.19, "c": 20.194}, "sites": [["Y", "6c", 0, 0, 0.2457], ["Y", "18h", 0.1649, 0.8351, 0.0884], ["Ge", "9d", 0.5, 0, 0.5], ["Se", "3a", 0, 0, 0], ["Se", "9e", 0.5, 0, 0], ["S", "3b", 0, 0, 0.5]], "relaxed_in": "r²SCAN", "starting_structure": "a calculated one from the Alexandria database"}, "values": {"mean_charges_e": {"Y": 1.76, "Ge": -2.13, "Se": -1.52, "S": -1.6}, "mean_basin_volumes_Å3": {"Y": 16.0, "Ge": 34.0, "Se": 32.9, "S": 29.3}}, "ground_state": {"method": "r²SCAN", "program": "our DFT code", "energy_above_hull_meV_per_atom": 4, "magnetic_order": "none"}, "run_times": {"this_property": ["Our DFT code, r²SCAN single point with Bader charges (16 atoms, 8×8×8 k-mesh): 20 s on 16 vCPUs (AMD EPYC)."]}}